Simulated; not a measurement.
{"formula": "FePd9Au2", "space_group": "P4/mmm", "property": "Mössbauer parameters", "of": {"nucleus": "197Au"}, "method": {"name": "r²SCAN", "program": "dft", "known_error": "Those of linear gold(I) were 11 to 38% too small, and those of square-planar gold(III) up to 1.9 mm/s off, most of all where the measured one is near zero. These runs use the DFT code's usual PAW data, as the ground state did."}, "notes": ["The hyperfine field rests on the calculated magnetic order, leaves out its orbital and dipolar parts, which can be as large, and isn't given as a value. It has hardly been tested at this nucleus, and may be several times off.", "Spin–orbit coupling is left out, which can move the gradients at and beside Au. In our tests it moved some heavy elements' by next to nothing, and Bi's in Bi₂Se₃ by over half.", "The gradients are those of the magnetic state, whose order, uneven filling of the orbitals or slight distortion can give a site a gradient or an asymmetry that the structure's symmetry forbids.", "The remaining notes are on the crystal's structure and ground state.", "r²SCAN puts the magnetic metals Cr, Fe and Co too low in energy beside many of their compounds, so one that has been made can seem unstable, most of all where that element is among its competing phases.", "r²SCAN can give a metal moments that are too large, or that the real one lacks, and can choose the wrong order."], "caution": "The crystal's structure or ground state is in some doubt; see the notes after the results.", "values": {"sites": {"Au": {"isomer_shift_mm_per_s": null, "quadrupole_splitting_mm_per_s": 0.18, "Vzz_1e21_V_per_m2": 1.69, "asymmetry": 0, "Vzz_axis": "along c", "contact_hyperfine_field_T": null}}}, "structure": {"cell": {"a": 3.936, "c": 11.741}, "sites": [["Fe", "1a", 0, 0, 0], ["Pd", "1c", 0.5, 0.5, 0], ["Pd", "2e", 0, 0.5, 0.5], ["Pd", "2h", 0.5, 0.5, 0.3276], ["Pd", "4i", 0, 0.5, 0.1566], ["Au", "2g", 0, 0, 0.3298]], "relaxed_in": "r²SCAN", "starting_structure": "a calculated one from the Alexandria database"}, "ground_state": {"method": "r²SCAN", "program": "dft", "energy_above_hull_meV_per_atom": 9, "magnetic_order": "antiferromagnetic", "kind_of_order_is_decided_in_this_method": false}, "notes_on_the_results": {"notes": ["The parameters are for atoms at rest. Velocities are for the γ ray of 77.3 keV. The splitting has the sign of eQVzz, for the ground level's tabulated quadrupole moment Q of +547 mb (Stone, IAEA, INDC(NDS)-0833, 2021).", "At Au the isomer shift comes out as +1.18 mm/s.", "At Au, a coarser mesh of k-points changes the quadrupole splitting by 0.01 mm/s.", "At Au the calculation gives a contact hyperfine field of size 32.6 T.", "By Löwdin's projections in the DFT code, Au's d orbitals hold 9.71 electrons, and dxy + dx²−y² − (dxz + dyz)/2 − dz² is 0.00, with z along the axis of Vzz. These counts move charge from anions to cations, so they compare only between sites with like neighbours, and to about 0.03 electron. A positive imbalance makes Vzz more positive, but uneven p orbitals, which aren't counted, often outweigh it.", "The isomer shift is against a source in Pt, from the density at the nucleus by a straight line that is fitted to the measured shifts of 12 sites. It misses those by nearly a fifth of their range, so the shift isn't given as a value.", "The remaining notes are on the crystal's structure and ground state.", "The magnetic order is undecided, since the lowest states are too close to rank with confidence."]}, "run_times": {"this_property": ["r²SCAN single point with electric field gradients (24 atoms, 512 k-points, spin-polarised): 2.1 min on 16 vCPUs (Intel Xeon).", "r²SCAN single point with electric field gradients on a coarser k-mesh as a check (24 atoms, 324 k-points, spin-polarised): 90 s on 16 vCPUs (Intel Xeon).", "r²SCAN single point (24 atoms, 324 k-points, spin-polarised): 60 s on 16 vCPUs (AMD EPYC).", "Together these used 74 vCPU-minutes."]}}